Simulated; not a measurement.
{"formula": "Rb3CeSc2Te6", "space_group": "C2/m", "property": "Bader charges", "method": {"name": "r²SCAN+rVV10, with Bader's analysis of the density", "program": "our DFT code", "known_error": "In our tests on over 100 crystals, our DFT code's and VASP's mean charges of an element differed by 0.01 e in the median, and by about 0.3 e at most, in perchlorates, where our DFT code's match a calculation with all the electrons."}, "notes": ["A Bader charge is not an oxidation state: in a salt it's usually smaller, and in an alloy it also counts how the atoms share the space.", "Our own script averages the atoms' charges, and gives any maximum of the density on a bond between two like atoms of a non-metal or metalloid to those atoms.", "The values leave out spin–orbit coupling.", "The remaining notes are on the crystal's structure and ground state.", "r²SCAN leaves the 4f electron of trivalent Ce at the Fermi level, which can make an insulator a metal. A partly filled 4f shell has several states in r²SCAN, and a calculation can end in one that is up to 0.1 eV per atom above the lowest.", "The ground state leaves out spin–orbit coupling, which may narrow its gap.", "Beside the open 4f shell of trivalent Ce, Eu or Yb, the gap in r²SCAN+rVV10 usually opens at the 4f levels, and was 4 to 8 times too narrow in our tests on five oxides.", "r²SCAN+rVV10 can choose the wrong magnetic order, or give one to a crystal that really has none."], "caution": "Some of these results are doubtful; see the notes after them.", "values": {"mean_charges_e": null}, "structure": {"cell": {"a": 7.672, "b": 13.287, "c": 8.787, "beta": 106.99}, "sites": [["Rb", "2a", 0, 0, 0], ["Rb", "4g", 0, 0.3401, 0], ["Ce", "2d", 0, 0.5, 0.5], ["Sc", "4h", 0, 0.1675, 0.5], ["Te", "4i", 0.2111, 0, 0.6944], ["Te", "8j", 0.2429, 0.3232, 0.6974]], "relaxed_in": "r²SCAN+rVV10", "starting_structure": "a calculated one from the Alexandria database"}, "ground_state": {"method": "r²SCAN+rVV10", "program": "our DFT code", "energy_above_hull_meV_per_atom": 14, "magnetic_order": "ferromagnetic", "kind_of_order_is_decided_in_this_method": false}, "notes_on_the_results": {"notes": ["A run for this analysis departs from the ground state's: a moment differs by 2.09 μB. So one of the two isn't converged, or they are in different states. For that reason its figures, which follow, don't count as the crystal's values.", "Bader charges, in e, as each element's mean: Rb +0.77, Ce +1.70, Sc +1.73 and Te −1.25.", "The atoms' regions have mean volumes, in Å³, of: Rb 29.7, Ce 22.7, Sc 12.3 and Te 48.7.", "The remaining notes are on the crystal's structure and ground state.", "The magnetic order is undecided, since the lowest states are too close to rank with confidence. The spins lie 7.7 Å or more apart and hardly couple, so they would be paramagnetic at all but the lowest temperatures."]}, "run_times": {"this_property": ["Our DFT code, r²SCAN+rVV10 single point with Bader charges (12 atoms, 96 k-points, spin-polarised): 2.4 min on 16 vCPUs (Intel Xeon)."]}}